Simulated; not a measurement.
{"formula": "Ti2TaRh", "space_group": "P4/mmm", "property": "orbital make-up of the electronic states", "method": {"name": "r²SCAN, with Löwdin's projections of the states", "program": "our DFT code", "known_error": "In our tests on 61 crystals, our DFT code and VASP agreed within 0.05 eV on a centre and 1 point on a share nine times in ten, but another choice of orbitals often changes a share by 10 to 60% of itself, and typically moves a centre by 0.1 eV, or by 0.3 for an early metal's d and 0.7 for a metal's p."}, "notes": ["Our DFT code projects the states on free atoms' orbitals, made orthogonal by Löwdin's method, and our own script averages over energy, so counts and shares are approximate.", "A shell's centre is the mean energy of the middle 80% of its filled states, over all its element's atoms, and its marks are the means around their 10% and 90% points. Its count includes its share of the bonds, so a formally empty shell has one too.", "Energies are from the Fermi level, and states are counted down to −12 eV, or −17 for Ti 3d and Ta 5d. A shell may have gaps between its marks, so its centre is a mean and needn't be a level. Weight in a distant band can pull a mark far out, and the centre too.", "Densities of states are of both spins, and are converged to about 5%, except beside narrow peaks and in dips. Those at the Fermi level are averaged over about 0.1 eV, so beside a steep edge they take in its tail.", "The rest of the states lies in shells that aren't named, such as most elements' outer s, or in no orbital, as between the atoms. Most metals' empty p shells aren't projected on, so their neighbours' counts and shares take in part of that weight.", "These states are calculated without spin–orbit coupling, which would split Ta 5d."], "structure": {"cell": {"a": 3.094, "c": 6.684}, "sites": [["Ti", "2g", 0, 0, 0.2664], ["Ta", "1c", 0.5, 0.5, 0], ["Rh", "1d", 0.5, 0.5, 0.5]], "relaxed_in": "r²SCAN", "starting_structure": "a calculated one from the Alexandria database"}, "values": {"filled_shells": {"Ti 3d": {"electrons_per_atom": 2.8, "centre_eV": -1.84, "lower_mark_eV": -4.1, "upper_mark_eV": -0.3}, "Ta 5d": {"electrons_per_atom": 4.1, "centre_eV": -1.77, "lower_mark_eV": -3.7, "upper_mark_eV": -0.5}, "Rh 4d": {"electrons_per_atom": 8.3, "centre_eV": -3.33, "lower_mark_eV": -4.5, "upper_mark_eV": -1.8}}, "states_at_the_fermi_level_per_eV_per_atom": 0.85, "mean_states_per_eV_per_atom_in_ranges_from_the_fermi_level": {"−1.5 to 0 eV": 0.99, "−0.3 to 0 eV": 0.97, "0 to 0.3 eV": 0.68, "0 to 1.5 eV": 1.08}, "shares_at_the_fermi_level_percent": {"Ti 3d": 53, "Ta 5d": 20, "Rh 4d": 12, "the rest": 15}, "states_at_the_fermi_level_per_eV_per_atom_of_its_element": {"Ti 3d": 0.91, "Ta 5d": 0.68, "Rh 4d": 0.41}}, "ground_state": {"method": "r²SCAN", "program": "our DFT code", "energy_above_hull_meV_per_atom": 43, "magnetic_order": "none"}, "notes_on_the_results": {"notes": ["Within 1.5 eV of the Fermi level the density of states, per eV and atom and averaged over about 0.1 eV, is highest (1.74) at +1.25 eV. Within 1.5 eV of the Fermi level it is lowest (0.62) at +0.30 eV."]}, "run_times": {"this_property": ["Our DFT code, r²SCAN single point with density of states (4 atoms, 726 k-points, 4,410-point k-mesh for the density of states): 19 s on 4 vCPUs (AMD EPYC)."]}}